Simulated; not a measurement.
{"formula": "Sr4Sn4O11", "space_group": "P1", "property": "effective masses", "method": {"name": "r²SCAN without spin–orbit coupling or phonons, as the bare bands' conductivity masses, averaged over each edge's carriers at 300 K", "program": "The DFT code and BoltzTraP2 26.3.1", "known_error": "In our tests against HSE06 with spin–orbit coupling, r²SCAN's mean masses were 8% off for the electrons of 12 semiconductors and 13% off for the holes of nine, which were mostly too light."}, "notes": ["A carrier's mass is the harmonic mean over directions.", "The distance to the next band is the least at one k-point, among the states within 0.1 eV of the edge.", "Coordinates of k are in the reciprocal axes of the conventional cell.", "The remaining notes are on the crystal's structure and ground state.", "The gap of an oxide of Zn, Cd, In or tetravalent Sn in r²SCAN is often half the real one."], "structure": {"cell": {"a": 5.747, "b": 5.7, "c": 8.214, "alpha": 89.32, "beta": 90.28, "gamma": 88.17}, "sites": [["Sr", "1a", 0, 0, 0], ["Sr", "1a", 0.005, 0.0402, 0.4917], ["Sr", "1a", 0.5056, 0.5621, 0.4919], ["Sr", "1a", 0.5125, 0.5194, 0.0011], ["Sn", "1a", 0.0113, 0.5227, 0.246], ["Sn", "1a", -0.0056, 0.5351, 0.747], ["Sn", "1a", 0.491, 0.0545, 0.7406], ["Sn", "1a", 0.5094, 0.0286, 0.2449], ["O", "1a", 0.0768, 0.531, -0.0051], ["O", "1a", 0.2262, 0.8054, 0.2761], ["O", "1a", 0.2371, 0.7741, 0.7084], ["O", "1a", 0.2952, 0.3114, 0.2906], ["O", "1a", 0.4427, 0.0465, 0.0028], ["O", "1a", 0.5812, -0.0035, 0.4863], ["O", "1a", 0.7291, 0.7407, 0.2074], ["O", "1a", 0.7179, 0.758, 0.7822], ["O", "1a", 0.8205, 0.2385, 0.7722], ["O", "1a", 0.7966, 0.2431, 0.2139], ["O", "1a", 0.9478, 0.5096, 0.4964]], "relaxed_in": "r²SCAN", "starting_structure": "a calculated one from the Open Quantum Materials Database"}, "values": {"electron_mass_mₑ": 0.72, "electron_masses_by_direction_mₑ": {"at 12° from a": 0.39, "at 13° from the normal to the ac plane": 0.83, "at 4° from the normal to the ab plane": 2.5}, "electron_density_of_states_mass_mₑ": 1.2, "effective_density_of_conduction_states_at_300_K_per_cm3": 3.2e+19, "conduction_bottom_at": "zone-boundary point k = (0.5, 0, 0)", "distance_to_the_next_conduction_band_eV": 1.84, "hole_mass_mₑ": 0.98, "hole_masses_by_direction_mₑ": {"at 7° from [1−10]": 0.54, "at 7° from [110]": 0.89, "normal to the ab plane": 11}, "hole_density_of_states_mass_mₑ": 1.5, "effective_density_of_valence_states_at_300_K_per_cm3": 4.4e+19, "valence_top_at": "zone-boundary point k = (0.5, 0.5, 0)", "distance_to_the_next_valence_band_eV": 1.98}, "ground_state": {"method": "r²SCAN", "program": "dft", "energy_above_hull_meV_per_atom": 76, "magnetic_order": "none"}, "run_times": {"this_property": ["r²SCAN single point with band energies, 5 runs (19 atoms, 36 k-points): from 18 s (bands at 98 k-points) to 31 s (bands at 320 k-points) on 16 vCPUs (AMD EPYC), summing to 2.1 min.", "BoltzTraP2, band interpolation and Boltzmann transport (19 atoms, 2 bands, 619 irreducible k-points): 6 s on 4 vCPUs (AMD EPYC).", "Together these used 34 vCPU-minutes."]}}